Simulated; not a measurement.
{"formula": "Ba2CuAl", "space_group": "R3m", "property": "orbital make-up of the electronic states", "method": {"name": "r²SCAN+rVV10, with Löwdin's projections of the states", "program": "our DFT code", "known_error": "In our tests on 61 crystals, our DFT code and VASP agreed within 0.05 eV on a centre and 1 point on a share nine times in ten, but another choice of orbitals often changes a share by 10 to 60% of itself, and typically moves a centre by 0.1 eV, or by 0.3 for an early metal's d and 0.7 for a metal's p."}, "notes": ["Our DFT code projects the states on free atoms' orbitals, made orthogonal by Löwdin's method, and our own script averages over energy, so counts and shares are approximate.", "A shell's centre is the mean energy of the middle 80% of its filled states, over all its element's atoms, and its marks are the means around their 10% and 90% points. Its count includes its share of the bonds, so a formally empty shell has one too.", "Energies are from the Fermi level, and states are counted down to −12 eV, or −17 for Ba 5p and Al 3p. A shell may have gaps between its marks, so its centre is a mean and needn't be a level. Weight in a distant band can pull a mark far out, and the centre too.", "Densities of states are of both spins, and are converged to about 5%, except beside narrow peaks and in dips. Those at the Fermi level are averaged over about 0.1 eV, so beside a steep edge they take in its tail.", "The rest of the states lies in shells that aren't named, such as most elements' outer s, or in no orbital, as between the atoms. Most metals' empty p shells aren't projected on, so their neighbours' counts and shares take in part of that weight.", "The empty d shell of Ba is projected on for the shares, and not for the counts.", "The d shell of Ba is wide enough to take in part of the neighbours' states, so its weight at the Fermi level can be too high.", "These states are calculated without spin–orbit coupling, which would split Ba 5p."], "caution": "The crystal's structure or ground state is in some doubt; see the notes after the results.", "values": {"filled_shells": {"Ba 5p": {"electrons_per_atom": 6.0, "centre_eV": -14.24, "lower_mark_eV": -14.4, "upper_mark_eV": -14.1}, "Cu 3d": {"electrons_per_atom": 9.8, "centre_eV": -3.03, "lower_mark_eV": -3.3, "upper_mark_eV": -2.7}, "Al 3p": {"electrons_per_atom": 3.1, "centre_eV": -1.55, "lower_mark_eV": -5.4, "upper_mark_eV": -0.3}}, "states_at_the_fermi_level_per_eV_per_atom": 0.66, "mean_states_per_eV_per_atom_in_ranges_from_the_fermi_level": {"−1.5 to 0 eV": 0.68, "−0.3 to 0 eV": 0.66, "0 to 0.3 eV": 0.76, "0 to 1.5 eV": 1.17}, "shares_at_the_fermi_level_percent": {"Ba 5d": 49, "Al 3p": 30, "Cu 3d": 3, "the rest": 18}, "states_at_the_fermi_level_per_eV_per_atom_of_its_element": {"Ba 5d": 0.65, "Cu 3d": 0.075, "Al 3p": 0.8}}, "structure": {"cell": {"a": 4.501, "c": 26.277}, "sites": [["Ba", "3a", 0, 0, 0], ["Ba", "3a", 0, 0, 0.1683], ["Cu", "3a", 0, 0, 0.4175], ["Al", "3a", 0, 0, 0.751]], "relaxed_in": "r²SCAN+rVV10", "starting_structure": "a calculated one from the Alexandria database"}, "ground_state": {"method": "r²SCAN+rVV10", "program": "our DFT code", "energy_above_hull_meV_per_atom": 77, "magnetic_order": "ferromagnetic", "kind_of_order_is_decided_in_this_method": false}, "notes_on_the_results": {"notes": ["Within 1.5 eV of the Fermi level the density of states, per eV and atom and averaged over about 0.1 eV, is highest (1.98) at +0.70 eV. It stays above half of that from +0.33 to +1.18 eV. Within 1.5 eV of the Fermi level it is lowest (0.23) at the lower end of that range.", "The remaining notes are on the crystal's structure and ground state.", "The magnetic order is undecided, since no order with opposed spins was tried. DFT often gives a metal weak moments that the real one lacks, so this one's may not be real."]}, "run_times": {"this_property": ["Our DFT code, r²SCAN+rVV10 single point with density of states, 4 runs (4 atoms, 17×17×17 k-mesh for the density of states, spin-polarised): from 64 s (9×9×9 k-mesh) to 2.0 min (14×14×14 k-mesh) on 16 vCPUs (AMD EPYC), summing to 6.2 min.", "Of these, the runs added for the analysis of the shells (methods run: r²SCAN+rVV10) used 50 vCPU-minutes.", "Of these, the runs added for the analysis of the Fermi level (methods run: r²SCAN+rVV10) used 49 vCPU-minutes.", "A calculation may also rest on runs that weren't added for it."]}}